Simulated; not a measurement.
{"formula": "Bi2O2S", "space_group": "I4/mmm", "property": "effective masses", "method": {"name": "r²SCAN without spin–orbit coupling or phonons, as the bare bands' conductivity masses, averaged over each edge's carriers at 300 K", "program": "The DFT code and BoltzTraP2 26.3.1", "known_error": "Without spin–orbit coupling, masses in compounds of Tl, Pb, Bi, Po or At can be far off, and in our tests on two lead chalcogenides were about four times the measured ones or more."}, "notes": ["A carrier's mass is the harmonic mean over directions.", "The distance to the next band is the least at one k-point, among the states within 0.1 eV of the edge.", "Spin–orbit coupling on its heavy atoms can change the masses markedly.", "Coordinates of k are in the reciprocal axes of the conventional cell.", "The remaining notes are on the crystal's structure and ground state.", "Without spin–orbit coupling, the gap in r²SCAN of a compound of Pb, Bi or Po can be far wider than the real one, as it is in PbTe and Bi₂Te₃.", "With spin–orbit coupling a gap in r²SCAN is usually too narrow, so it needn't be nearer the real one than the gap without."], "structure": {"cell": {"a": 3.839, "c": 12.029}, "sites": [["Bi", "4e", 0, 0, 0.356], ["O", "4d", 0, 0.5, 0.25], ["S", "2a", 0, 0, 0]], "relaxed_in": "r²SCAN", "starting_structure": "a calculated one from the Alexandria database"}, "values": {"electron_mass_mₑ": 0.22, "electron_masses_by_direction_mₑ": {"in the ab plane": 0.18, "along c": 0.4}, "electron_density_of_states_mass_mₑ": 0.23, "effective_density_of_conduction_states_at_300_K_per_cm3": 2.8e+18, "conduction_bottom_at": "Γ", "distance_to_the_next_conduction_band_eV": 3.56, "hole_mass_mₑ": 0.85, "hole_masses_by_direction_mₑ": {"in the ab plane": 0.58, "along c": 9.9}, "hole_density_of_states_mass_mₑ": 13, "effective_density_of_valence_states_at_300_K_per_cm3": 1.2e+21, "valence_top_at": "near k = (0.37, 0.1, 0)", "distance_to_the_next_valence_band_eV": 0.04}, "ground_state": {"method": "r²SCAN", "program": "dft", "energy_above_hull_meV_per_atom": 0, "magnetic_order": "none"}, "run_times": {"this_property": ["r²SCAN single point with band energies, 7 runs (5 atoms, 100 k-points): from 5 s (bands at 1 k-point) to 12 s (bands at 320 k-points) on 4 vCPUs (AMD EPYC), summing to 61 s.", "BoltzTraP2, band interpolation and Boltzmann transport (5 atoms, 3 bands, 815 irreducible k-points): 39 s on 4 vCPUs (AMD EPYC).", "Together these used 6.7 vCPU-minutes."]}}